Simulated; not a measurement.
{"formula": "Hf6InSn", "space_group": "P4/mmm", "property": "relaxed structure and formation energy", "method": {"name": "r²SCAN", "program": "dft", "known_error": "On alloys and other crystals with few anions or none in our tests, it missed measured formation enthalpies by 0.05 eV per atom and volumes by 1.5% on average. Its competing phases and elements may have used any of our builds. Put on one zero, their energies agreed within 0.13 meV per atom in nine of ten, but about one magnetic run in fifty ended in another state."}, "notes": ["A learned potential took the relaxation's first steps, and DFT finished it. No distortion of lower symmetry was looked for, except any that an order of spins or orbitals brings, so the crystal may be unstable against one.", "The values with spin–orbit coupling rest on a further run, with no atom moved. All the others leave it out.", "The hull is built from a list of measured and predicted phases of these elements, in the same method. Most of those were relaxed by a learned potential and then loosely by DFT, which in a few left the potential's cell as it was.", "In our tests the cohesive energies of 22 transition metals missed by 0.4 eV per atom on average, and a compound carries its elements' errors in proportion.", "The states at the Fermi level are averaged over about 0.1 eV.", "A label such as Hf1 counts that element's sites, in the structure's order.", "The formation energy is relative to hcp Hf, tetragonal In and grey Sn.", "Our list of phases has no other structure of this formula, so none was compared.", "r²SCAN puts grey tin, the reference for Sn, about 0.1 eV per atom too far below white tin, the metal (against the real difference in Mehl et al., arXiv:2010.07168). So a metal's formation energy can be about 0.1 eV too high for each Sn atom, as our fit to measured intermetallics also finds, with a wide scatter. That changes its energy above the hull only where elemental Sn is a competing phase."], "structure": {"cell": {"a": 4.414, "c": 8.836}, "sites": [["Hf", "1a", 0, 0, 0], ["Hf", "1b", 0, 0, 0.5], ["Hf", "4i", 0, 0.5, 0.2506], ["In", "1c", 0.5, 0.5, 0], ["Sn", "1d", 0.5, 0.5, 0.5]], "relaxed_in": "r²SCAN", "before_relaxation": {"source": "a calculated one from the Alexandria database", "space_group": "P4/mmm", "cell": {"a": 4.428, "c": 8.857}, "sites": [["Hf", "1a", 0, 0, 0], ["Hf", "1b", 0, 0, 0.5], ["Hf", "4i", 0, 0.5, 0.2506], ["In", "1c", 0.5, 0.5, 0], ["Sn", "1d", 0.5, 0.5, 0.5]]}}, "values": {"formation_energy_eV_per_atom": -0.222, "energy_above_hull_meV_per_atom": 15, "cohesive_energy_eV_per_atom": 5.7, "band_gap_eV": 0.0, "states_at_fermi_level_per_eV_per_atom": 0.69, "unenhanced_sommerfeld_coefficient_mJ_per_K2_per_mol_of_atoms": 1.63, "density_g_per_cm3": 12.58, "volume_Å3_per_atom": 21.52, "magnetic_order": "none", "formation_energy_with_spin_orbit_eV_per_atom": -0.221, "band_gap_with_spin_orbit_eV": 0.0, "states_at_fermi_level_with_spin_orbit_per_eV_per_atom": 0.73, "dimensions_of_bonding": 3, "is_polar": false, "nearest_neighbours_Å": {"Hf–Hf": 3.12, "Hf–In": 3.12, "Hf–Sn": 3.12}, "neighbours": {"Hf1": "4 In at 3.12 Å and 8 Hf at 3.13 Å [cuboctahedron]", "Hf2": "8 Hf at 3.12 Å and 4 Sn at 3.12 Å [cuboctahedron]", "Hf3": "8 Hf (6 at 3.12 and 2 at 3.13 Å), 2 Sn at 3.12 Å and 2 In at 3.13 Å [cuboctahedron]", "In": "12 Hf (4 at 3.12 and 8 at 3.13 Å) [cuboctahedron]", "Sn": "12 Hf at 3.12 Å [cuboctahedron]"}, "lowest_mixture_of_other_formulas": [{"formula": "Hf3In", "space_group": "I4/mmm", "share_of_atoms": 0.5, "formation_energy_eV_per_atom": -0.185, "structure_is_by_analogy": true}, {"formula": "Hf5Sn3", "space_group": "P6_3/mcm", "share_of_atoms": 0.333, "formation_energy_eV_per_atom": -0.433, "structure_is_from": "the Materials Project"}, {"formula": "Hf", "share_of_atoms": 0.167}], "energy_above_that_mixture_meV_per_atom": 15}, "notes_on_the_results": {"notes": ["No lower state came from starting with parallel or opposed spins."]}, "run_times": {"relaxation_and_ground_state": ["The learned potential PET-MAD, first guess at the structure, which DFT may not use (8 atoms): 15 s on 4 vCPUs (Intel Xeon).", "r²SCAN single point, 17 runs: from 8 s (8 atoms, 192 k-points, light settings) to 34 s (16 atoms, 98 k-points, spin-polarised, light settings) on 4 vCPUs (AMD EPYC), summing to 4.8 min.", "r²SCAN relaxation (8 atoms, 216 k-points, 5 steps): 19 s on 4 vCPUs (AMD EPYC).", "r²SCAN single point with band energies (8 atoms, 294 k-points, bands at 144 k-points): 8 s on 16 vCPUs (AMD EPYC).", "r²SCAN single point with density of states (8 atoms, 128 k-points, 1,024-point k-mesh for the density of states): 17 s on 4 vCPUs (AMD EPYC).", "r²SCAN+SOC single point with density of states (8 atoms, 128 k-points, 1,024-point k-mesh for the density of states): 23 s on 16 vCPUs (AMD EPYC).", "Together these used 31 vCPU-minutes."]}}